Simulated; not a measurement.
{"formula": "Ca5Mg3", "space_group": "P4/mmm", "property": "optical response and colour of a metal", "method": {"name": "r²SCAN", "program": "dft", "known_error": "In our tests on 21 metals, its reflectance near 633 nm missed the measured one by 4 percentage points in the median, but by 19 to 28 in copper, TiN and AuAl₂, and in an earlier test by 38 in VN."}, "notes": ["The spectrum is that of independent particles, without local fields or spin–orbit coupling. The free electrons' damping isn't calculated, but taken as 0.1 eV. The transitions between bands are smeared by 0.1 eV, and their lifetimes, which would smooth peaks and dips, are left out.", "A reflectance is a flat surface's at normal incidence, and the colour is that of its mirror reflection in daylight. They and ε are means over polarisations. The film is free-standing and has that mean ε, and the sunlight is AM1.5G. The sphere is far smaller than the wavelength, and a value for a range is a mean over photon energy. The dip is the lowest clear local minimum from 390 to 750 nm, and its place is only rough.", "The lowest plasmon is taken as the first energy at which ε₁ rises through zero with an ε₂ under 2, or under 5 if that zero is sharp. The strongest peak of energy loss can lie far higher. Over 8 eV ε₁ often grazes zero, so the plasmon can be many eV wide, and another zero could have counted. Its energy hasn't been tested against measurement."], "caution": "The crystal's structure or ground state is in some doubt; see the notes after the results.", "values": {"unscreened_plasma_energy_of_free_electrons_eV": 4.76, "least_unscreened_plasma_energy_over_polarisations_eV": 4.63, "polarisation_of_plasmon_and_onset": "none, as they are those of the mean ε", "lowest_plasmon_eV": 9.35, "interband_onset_eV": null, "reflectance_percent": {"450 nm": 52, "550 nm": 59, "633 nm": 74, "650 nm": 77}, "permittivity_at_633_nm": {"ε1": -7.5, "ε2": 4.1}, "dip_in_reflectance": {"wavelength_nm": 420, "reflectance_percent": 50}, "interband_ε2": {"0.5 eV": 43, "0.75 eV": 21, "1 eV": 19, "1.25 eV": 12, "1.5 eV": 7.4, "2 eV": 3.9, "3 eV": 5.0, "5 eV": 2.3}, "plasmonic_quality_−ε1/ε2_at_633_nm": 1.8, "colour_CIELAB": {"L*": 82, "a*": 4, "b*": 8, "C*": 9}, "sunlight_absorbed_by_an_opaque_piece_percent": 27, "daylight_through_a_10_nm_film_percent": 55, "width_of_hyperbolic_range_eV": 0.0, "absorption_of_a_small_sphere_in_water_um2_per_um3": {"400 to 700 nm": 47, "700 to 1350 nm": 4.6}, "mean_interband_ε2_from_800_to_2500_nm": 19}, "structure": {"cell": {"a": 3.974, "c": 17.405}, "sites": [["Ca", "1a", 0, 0, 0], ["Ca", "2g", 0, 0, 0.2275], ["Ca", "2h", 0.5, 0.5, 0.3865], ["Mg", "1b", 0, 0, 0.5], ["Mg", "2h", 0.5, 0.5, 0.1142]], "relaxed_in": "r²SCAN", "starting_structure": "a calculated one from the Alexandria database"}, "ground_state": {"method": "r²SCAN", "program": "dft", "energy_above_hull_meV_per_atom": 18, "magnetic_order": "none"}, "notes_on_the_results": {"notes": ["The free electrons' plasma energy is 4.76 eV (4.8 across c and 4.6 along c). With the transitions between bands, the lowest plasmon lies at 9.35 eV, where the mean ε₁ rises through zero and ε₂, with the free electrons' part, is 0.14.", "Up to 8 eV, the mean ε₂ of the transitions between bands has local peaks of 5.4 at 2.3 eV and 3.4 at 5.4 eV. It is already over 1 at 0.3 eV, the lowest energy that is looked at, so no onset is given. A clear window, in which it stays under 1 just above the plasmon, is looked for only where the plasmon lies under 5 eV.", "At 633 nm, depending on the polarisation, it reflects 75% across c and 72% along c, a contrast of 3 points.", "Between 0.5 and 5 eV, a small sphere of it in water absorbs with its most prominent peak at 4.04 eV, where its cross-section for each volume is 144 μm² per μm³ and ε is −2.5 + 2.1i for the polarisation that absorbs most. The sphere's plasmon needs ε₁ near −3.5 and a small ε₂.", "The remaining notes are on the crystal's structure and ground state.", "Learned potentials relaxed some other structures of this formula and put them higher, and DFT didn't calculate them, so one may still be lower."]}, "run_times": {"this_property": ["r²SCAN single point with independent-particle optics (8 atoms, 256 k-points, 99 empty bands, k·p interpolation between the k-points): 21 min on 4 vCPUs (AMD EPYC)."]}}